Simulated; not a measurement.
{"material": "Al on GaN(000-1)", "family": "contacts to nitride semiconductors", "design": {"semiconductor": "GaN", "face": "(000-1)", "contact": "Al"}, "name": "Al on GaN(000-1)", "semiconductor": "GaN", "semiconductor_face": "(000-1)", "contact": "Al", "contact_structure": "fcc", "contact_space_group": "Fm-3m", "spin": "none, so any magnetic order is left out", "terminating_element": null, "segregated_element": null, "method": "Periodic cells of alternating semiconductor and contact, each with two interfaces and its own orientation of the contact, which takes the strain. The learned potential PET-MAD chose each cell's endings and arrangement. Our DFT code then relaxed all but the semiconductor's middle in r²SCAN (PAW, 480 eV). A barrier joins r²SCAN's Fermi level to the bulk's HSE06 band edges through the electrostatic potential in that middle, with spin–orbit coupling in the valence edge. It is the named face's, and the interface energy is the mean of that face's and the opposite one's. The interface energy is against the bulk semiconductor and the strained contact, whose strain energy is the learned potential's, at the chemical potentials given, which are in the middle of any range that is left free, and against the pure element for any added atoms. That with no reservoir has each cell at the potentials that favour it least, of those that the two crystals allow. A relaxation has settled once its forces are under 0.12 eV/Å and the next step promises under 0.03 eV, or once they are under 0.35 eV/Å and two steps have gained under 0.03 eV.", "check_against_measurements": {"summary": "This method failed its comparison with measurements on such contacts. Against published electron barriers of 13 contacts on GaN and AlN, it was 1.16 eV off (root mean square), though studies of n-type and p-type layers differ by more than that among themselves. Within one study, the difference between two contacts was 1.00 eV off, which is worse than the 0.42 eV of predicting none. AlGaN₂, BN, most compounds and interface energies are unchecked. That comparison came before the search was made to favour stoichiometric faces, and a rerun of most of its cases was still worse than predicting none. The calculated gaps of GaN and AlN are 3.15 and 5.61 eV, against a measured 3.43 (Liu et al., MRS Proceedings) and 6.02 (Physical Review B 82, 075208, 2010). So these values are this method's, and aren't known to be a real contact's.", "properties": {}}, "notes": ["on this polar face the barrier is rough, as the potential's slope in the semiconductor's middle is followed in a straight line to the face", "every interface is clean and at 0 K; the search lets the outer 3 to 4 Å of each crystal mix, which for a reactive metal can take up most or all of the contact, as that may be only 11 Å thick", "the search is short and can miss the lowest arrangement, and the barriers have no image lowering or band bending", "the k-mesh is shifted to leave out the zone's centre, so states at a band's very edge aren't sampled; a negative barrier means that the Fermi level lies in the band, and its size is rough", "VASP supplied the band edges' small steps from the k-mesh to the true extrema, and the spin–orbit shift", "in choosing the cells, any more or less N than a stoichiometric face has was priced at whichever end of the semiconductor's range of chemical potentials favours it least", "the search could add or remove outer atoms, so the element that meets the contact needn't be the one that usually ends this face"], "caution": "Some of these results are doubtful; see the notes after them.", "electron_barrier_eV": 0.52, "hole_barrier_eV": 2.63, "hse06_band_gap_eV": 3.15, "interface_energy_J_per_m2": -1.44, "interface_energy_with_no_reservoir_J_per_m2": -0.56, "values_are": "means over the cells", "cells_without_a_result": 0, "barrier_standard_error_eV": 0.16, "barrier_standard_error_is": "from the 0.27 eV by which such a contact's cells usually scatter", "chemical_potentials_against_the_elements_eV": {"Ga": -0.65, "N": -0.65, "Al": 0.0}, "cells": [{"contact_face": "(111)", "contact_strains_percent": [-2.2, -2.2], "area_angstrom2": 26.4, "formula": "Al22Ga24N28", "electron_barrier_eV": 0.55, "hole_barrier_eV": 2.6, "interface_energy_J_per_m2": -1.44, "rough_electron_barrier_at_the_opposite_face_eV": 0.35, "k_mesh": [6, 6, 1], "largest_force_eV_per_angstrom": 0.141, "relaxation_settled": true, "thickest_mixed_layer_angstrom": 0.5, "contact_atoms": 22, "contact_atoms_over_3.6_angstrom_from_the_semiconductors": 9, "structure_from_the_learned_potential": {"lattice_angstrom": [[4.783, 2.761, 0.0], [-4.783, 2.761, 0.0], [-0.864, -2.201, 35.422]], "species": ["Al", "Al", "Al", "Al", "N", "Al", "Al", "N", "N", "Al", "N", "Ga", "Ga", "N", "N", "Ga", "Ga", "Ga", "Ga", "N", "N", "N", "Ga", "Ga", "Ga", "N", "N", "N", "Ga", "Ga", "Ga", "N", "N", "N", "Ga", "Ga", "Ga", "N", "N", "N", "Ga", "Ga", "Ga", "N", "N", "N", "Ga", "Ga", "Ga", "N", "N", "N", "Ga", "Ga", "Ga", "N", "N", "N", "Al", "Al", "Al", "N", "Al", "Al", "Al", "Al", "Al", "Al", "Al", "Al", "Al", "Al", "Al", "Al"], "cartesian_positions_angstrom": [[4.066, 2.199, -13.245], [-0.772, 2.208, -13.242], [1.634, 3.513, -13.28], [1.65, 0.787, -13.157], [1.594, 0.915, -10.102], [1.595, 2.766, -10.633], [-1.584, 2.75, -10.634], [3.187, 3.678, -10.055], [-0.002, 3.679, -10.059], [-0.012, -0.005, -10.636], [0.001, -0.002, -7.472], [-0.001, 3.68, -8.078], [3.188, 3.679, -8.075], [-1.598, 2.76, -7.473], [1.592, 2.755, -7.474], [1.592, 0.917, -8.09], [-1.594, 2.762, -5.498], [0.002, 0.001, -5.497], [1.595, 2.76, -5.498], [-3.188, 3.681, -4.881], [3.188, 3.682, -4.885], [0.001, 3.681, -4.884], [-3.188, 3.682, -2.917], [3.188, 3.682, -2.917], [0.0, 3.682, -2.917], [-1.594, 2.761, -2.277], [0.0, 0.0, -2.277], [1.594, 2.761, -2.277], [-1.594, 2.761, -0.32], [0.0, 0.0, -0.32], [1.594, 2.761, -0.32], [-3.188, 3.682, 0.32], [3.188, 3.682, 0.32], [0.0, 3.682, 0.32], [-3.188, 3.682, 2.277], [3.188, 3.682, 2.277], [0.0, 3.682, 2.277], [-1.594, 2.761, 2.917], [0.0, 0.0, 2.917], [1.594, 2.761, 2.917], [-1.593, 2.764, 4.863], [0.001, 0.003, 4.861], [1.595, 2.764, 4.865], [-3.189, 3.682, 5.512], [3.19, 3.684, 5.512], [-0.001, 3.685, 5.512], [-3.191, 3.68, 7.452], [-0.003, 3.69, 7.452], [-1.588, 0.925, 7.453], [1.594, 2.764, 8.089], [-1.594, 2.765, 8.11], [0.0, 0.003, 8.124], [1.594, 2.766, 10.01], [-1.594, 2.767, 10.048], [0.001, 0.006, 10.072], [3.182, 3.683, 10.705], [0.006, 3.683, 10.707], [1.594, 0.934, 10.709], [2.954, 3.726, 12.591], [1.746, 1.11, 12.596], [0.078, 3.461, 12.594], [-1.598, 2.764, 13.099], [-1.594, 2.76, 15.005], [0.82, 4.147, 15.166], [0.771, 1.387, 15.167], [3.185, 2.738, 15.165], [-3.178, 2.759, 17.493], [-0.807, 1.365, 17.522], [-0.797, 4.107, 17.483], [1.598, 2.749, 17.509], [0.004, 5.503, 19.821], [2.383, 4.126, 19.858], [-2.39, 4.129, 19.868], [-0.0, 2.762, 19.858]]}, "structure_relaxed_in_r2scan": {"lattice_angstrom": [[4.783, 2.761, 0.0], [-4.783, 2.761, 0.0], [-0.839, -2.037, 35.392]], "species": ["Al", "Al", "Al", "Al", "N", "Al", "Al", "N", "N", "Al", "N", "Ga", "Ga", "N", "N", "Ga", "Ga", "Ga", "Ga", "N", "N", "N", "Ga", "Ga", "Ga", "N", "N", "N", "Ga", "Ga", "Ga", "N", "N", "N", "Ga", "Ga", "Ga", "N", "N", "N", "Ga", "Ga", "Ga", "N", "N", "N", "Ga", "Ga", "Ga", "N", "N", "N", "Ga", "Ga", "Ga", "N", "N", "N", "Al", "Al", "Al", "N", "Al", "Al", "Al", "Al", "Al", "Al", "Al", "Al", "Al", "Al", "Al", "Al"], "cartesian_positions_angstrom": [[4.006, 2.092, -13.242], [-0.796, 2.108, -13.286], [1.595, 3.43, -13.303], [1.598, 0.681, -13.229], [1.597, 0.93, -10.09], [1.595, 2.779, -10.655], [-1.578, 2.779, -10.663], [3.192, 3.699, -10.066], [0.005, 3.694, -10.049], [-0.007, 0.006, -10.663], [0.004, 0.012, -7.464], [0.003, 3.692, -8.092], [3.192, 3.693, -8.101], [-1.595, 2.771, -7.463], [1.599, 2.767, -7.466], [1.597, 0.928, -8.106], [-1.594, 2.767, -5.506], [0.002, 0.006, -5.507], [1.597, 2.765, -5.507], [-3.187, 3.687, -4.872], [3.19, 3.686, -4.873], [0.002, 3.686, -4.875], [-3.188, 3.682, -2.917], [3.188, 3.682, -2.917], [0.0, 3.682, -2.917], [-1.594, 2.761, -2.277], [0.0, 0.0, -2.277], [1.594, 2.761, -2.277], [-1.594, 2.761, -0.32], [0.0, 0.0, -0.32], [1.594, 2.761, -0.32], [-3.188, 3.682, 0.32], [3.188, 3.682, 0.32], [0.0, 3.682, 0.32], [-3.188, 3.682, 2.277], [3.188, 3.682, 2.277], [0.0, 3.682, 2.277], [-1.594, 2.761, 2.917], [0.0, 0.0, 2.917], [1.594, 2.761, 2.917], [-1.592, 2.758, 4.87], [0.003, -0.003, 4.868], [1.597, 2.758, 4.872], [-3.187, 3.677, 5.509], [3.193, 3.678, 5.508], [0.002, 3.68, 5.508], [-3.188, 3.67, 7.463], [0.002, 3.682, 7.46], [-1.582, 0.913, 7.461], [1.599, 2.756, 8.083], [-1.588, 2.755, 8.096], [0.005, -0.007, 8.12], [1.601, 2.754, 10.021], [-1.586, 2.753, 10.05], [0.007, -0.011, 10.088], [3.188, 3.672, 10.702], [0.013, 3.665, 10.708], [1.605, 0.919, 10.693], [2.937, 3.725, 12.593], [1.776, 1.134, 12.58], [0.09, 3.374, 12.596], [-1.61, 2.756, 13.05], [-1.614, 2.758, 14.948], [0.802, 4.145, 15.112], [0.752, 1.378, 15.092], [3.167, 2.727, 15.103], [-3.2, 2.772, 17.416], [-0.817, 1.382, 17.424], [-0.821, 4.146, 17.419], [1.587, 2.768, 17.443], [-0.021, 5.538, 19.769], [2.35, 4.162, 19.788], [-2.424, 4.157, 19.799], [-0.04, 2.79, 19.795]]}}, {"contact_face": "(311)", "contact_strains_percent": [2.1, -2.2], "area_angstrom2": 52.8, "formula": "Al42Ga49N57", "electron_barrier_eV": 0.73, "hole_barrier_eV": 2.42, "interface_energy_J_per_m2": -1.39, "rough_electron_barrier_at_the_opposite_face_eV": 0.2, "depth_of_the_deepest_atom_whose_bonding_differs_from_the_bulks_angstrom": 5.5, "k_mesh": [4, 4, 1], "largest_force_eV_per_angstrom": 0.103, "relaxation_settled": true, "thickest_mixed_layer_angstrom": 3.9, "contact_atoms": 42, "contact_atoms_over_3.6_angstrom_from_the_semiconductors": 14, "structure_from_the_learned_potential": {"lattice_angstrom": [[-3.188, 5.523, 0.0], [-6.377, -5.523, 0.0], [1.552, -3.237, 36.631]], "species": ["Ga", "Al", "Al", "N", "Al", "Al", "Al", "Al", "Al", "N", "N", "N", "N", "N", "N", "Al", "Al", "Al", "Al", "Al", "Ga", "N", "N", "N", "Ga", "N", "N", "Ga", "Ga", "Ga", "Ga", "N", "Ga", "Ga", "Ga", "Ga", "Ga", "Ga", "N", "N", "N", "N", "N", "N", "Ga", "Ga", "Ga", "Ga", "Ga", "Ga", "N", "N", "N", "N", "N", "N", "Ga", "Ga", "Ga", "Ga", "Ga", "Ga", "N", "N", "N", "N", "N", "N", "Ga", "Ga", "Ga", "Ga", "Ga", "Ga", "N", "N", "N", "N", "N", "N", "Ga", "Ga", "Ga", "Ga", "Ga", "Ga", "N", "N", "N", "N", "N", "N", "Ga", "Ga", "Ga", "Ga", "Ga", "Ga", "N", "N", "N", "N", "N", "N", "Ga", "Ga", "Ga", "Ga", "Ga", "Ga", "N", "N", "N", "N", "N", "N", "Al", "Al", "Al", "Al", "Al", "Al", "N", "N", "Al", "Al", "Al", "Al", "Al", "Al", "Al", "Al", "Al", "Al", "Al", "Al", "Al", "Al", "Al", "Al", "Al", "Al", "Al", "Al", "Al", "Al", "Al", "Al"], "cartesian_positions_angstrom": [[-6.434, 1.418, -14.789], [-6.864, -1.183, -14.648], [-7.992, -3.128, -13.394], [-3.319, 1.758, -13.894], [-9.894, -0.06, -13.457], [-4.665, -2.432, -13.447], [-3.07, -0.073, -13.402], [-4.744, 2.899, -13.379], [-7.975, -0.957, -11.026], [-4.773, -2.756, -11.581], [-9.546, -0.056, -11.56], [-4.795, 2.764, -11.494], [-3.184, -0.055, -11.492], [-7.974, -2.852, -11.471], [-6.366, -0.017, -11.15], [-6.38, 1.862, -10.932], [-3.259, 1.769, -10.944], [-6.305, -3.747, -10.975], [-7.967, -6.467, -10.843], [-4.749, -0.958, -10.888], [-7.978, -2.845, -8.855], [-6.332, -3.741, -9.08], [-1.595, -0.939, -8.991], [-6.397, 1.887, -9.008], [-6.376, -0.014, -9.007], [-3.238, 1.784, -9.045], [-4.739, -0.982, -8.982], [-4.794, 2.758, -8.191], [-3.179, -0.038, -8.183], [-4.792, -2.786, -8.183], [-9.598, -0.04, -8.204], [-8.035, -0.978, -9.041], [-6.374, 0.032, -5.174], [-4.811, 2.771, -5.69], [-4.726, -2.759, -5.704], [-3.183, -0.038, -5.687], [-8.008, -2.774, -5.191], [0.007, 0.005, -5.716], [-7.988, 0.929, -4.893], [-3.189, -1.843, -4.87], [-6.377, -1.842, -4.916], [-4.764, 0.92, -4.893], [-3.211, 3.694, -4.894], [-1.582, 0.903, -4.885], [-7.971, 0.92, -2.917], [-3.188, -1.841, -2.917], [-6.377, -1.841, -2.917], [-4.783, 0.92, -2.917], [-3.188, 3.682, -2.917], [-1.594, 0.92, -2.917], [-6.377, 0.0, -2.277], [-4.783, 2.761, -2.277], [-4.783, -2.761, -2.277], [-3.188, 0.0, -2.277], [-7.971, -2.761, -2.277], [0.0, 0.0, -2.277], [-6.377, 0.0, -0.32], [-4.783, 2.761, -0.32], [-4.783, -2.761, -0.32], [-3.188, 0.0, -0.32], [-7.971, -2.761, -0.32], [0.0, 0.0, -0.32], [-7.971, 0.92, 0.32], [-3.188, -1.841, 0.32], [-6.377, -1.841, 0.32], [-4.783, 0.92, 0.32], [-3.188, 3.682, 0.32], [-1.594, 0.92, 0.32], [-7.971, 0.92, 2.277], [-3.188, -1.841, 2.277], [-6.377, -1.841, 2.277], [-4.783, 0.92, 2.277], [-3.188, 3.682, 2.277], [-1.594, 0.92, 2.277], [-6.377, 0.0, 2.917], [-4.783, 2.761, 2.917], [-4.783, -2.761, 2.917], [-3.188, 0.0, 2.917], [-7.971, -2.761, 2.917], [0.0, 0.0, 2.917], [-6.375, 0.003, 4.866], [-4.783, 2.763, 4.865], [-4.783, -2.759, 4.863], [-3.189, 0.001, 4.866], [-7.968, -2.756, 4.868], [0.003, 0.004, 4.865], [-7.968, 0.926, 5.515], [-3.192, -1.842, 5.51], [-6.372, -1.836, 5.517], [-4.784, 0.922, 5.514], [-3.191, 3.684, 5.505], [-1.594, 0.922, 5.502], [-1.59, 0.923, 7.441], [-3.197, -1.848, 7.452], [-3.194, 3.689, 7.447], [-4.789, 0.921, 7.458], [-7.965, 0.932, 7.46], [-6.366, -1.831, 7.464], [-7.968, -2.754, 8.07], [-3.188, -0.006, 8.086], [-9.558, 0.009, 8.091], [-4.791, 2.763, 8.102], [-6.382, 0.008, 8.136], [-4.782, -2.76, 8.151], [-7.971, -2.747, 9.99], [-3.181, -0.013, 10.011], [-6.368, -5.506, 10.025], [-4.796, 2.761, 10.041], [-6.381, 0.017, 10.086], [-4.787, -2.76, 10.112], [-3.191, 3.687, 10.624], [-1.585, 0.938, 10.628], [-4.764, 0.913, 10.688], [-6.386, -1.833, 10.724], [-3.187, -1.833, 10.766], [-7.985, 0.924, 10.802], [-3.176, 3.684, 12.488], [-1.654, 1.045, 12.515], [-4.44, 0.96, 12.537], [-6.723, -1.778, 12.59], [-3.106, -1.752, 12.667], [-8.085, 0.694, 12.715], [-4.723, 2.774, 13.087], [-0.239, -0.07, 13.117], [-5.468, -0.352, 14.602], [-5.928, -3.027, 14.728], [-4.647, 2.454, 14.926], [-0.573, -0.21, 14.953], [-2.134, 1.731, 15.904], [-3.032, -1.08, 15.861], [-7.706, -1.114, 15.987], [-6.942, 1.596, 15.969], [-4.518, 0.907, 17.176], [-5.325, -1.806, 17.189], [-3.733, 3.698, 17.208], [-6.102, -4.567, 17.236], [-6.916, 0.168, 18.405], [-7.732, -2.577, 18.404], [-2.962, -2.6, 18.326], [-2.155, 0.15, 18.286], [-2.937, 5.009, 19.634], [-3.73, 2.204, 19.568], [-5.379, -3.251, 19.6], [-4.452, -0.554, 19.596], [-2.057, -1.49, 20.853], [-6.05, 1.319, 20.797], [-1.47, 1.264, 20.754], [-7.476, -1.573, 21.211]]}, "structure_relaxed_in_r2scan": {"lattice_angstrom": [[-3.188, 5.523, 0.0], [-6.377, -5.523, 0.0], [1.659, -3.183, 36.573]], "species": ["Ga", "Al", "Al", "N", "Al", "Al", "Al", "Al", "Al", "N", "N", "N", "N", "N", "N", "Al", "Al", "Al", "Al", "Al", "Ga", "N", "N", "N", "Ga", "N", "N", "Ga", "Ga", "Ga", "Ga", "N", "Ga", "Ga", "Ga", "Ga", "Ga", "Ga", "N", "N", "N", "N", "N", "N", "Ga", "Ga", "Ga", "Ga", "Ga", "Ga", "N", "N", "N", "N", "N", "N", "Ga", "Ga", "Ga", "Ga", "Ga", "Ga", "N", "N", "N", "N", "N", "N", "Ga", "Ga", "Ga", "Ga", "Ga", "Ga", "N", "N", "N", "N", "N", "N", "Ga", "Ga", "Ga", "Ga", "Ga", "Ga", "N", "N", "N", "N", "N", "N", "Ga", "Ga", "Ga", "Ga", "Ga", "Ga", "N", "N", "N", "N", "N", "N", "Ga", "Ga", "Ga", "Ga", "Ga", "Ga", "N", "N", "N", "N", "N", "N", "Al", "Al", "Al", "Al", "Al", "Al", "N", "N", "Al", "Al", "Al", "Al", "Al", "Al", "Al", "Al", "Al", "Al", "Al", "Al", "Al", "Al", "Al", "Al", "Al", "Al", "Al", "Al", "Al", "Al", "Al", "Al"], "cartesian_positions_angstrom": [[-6.375, 1.335, -14.67], [-7.01, -1.144, -14.525], [-7.979, -3.128, -13.308], [-3.304, 1.801, -13.838], [-9.812, -0.016, -13.391], [-4.628, -2.468, -13.38], [-3.079, -0.05, -13.362], [-4.766, 2.904, -13.307], [-7.968, -0.949, -10.97], [-4.764, -2.751, -11.514], [-9.54, -0.051, -11.495], [-4.789, 2.772, -11.425], [-3.185, -0.038, -11.448], [-7.973, -2.849, -11.383], [-6.359, -0.009, -11.077], [-6.371, 1.87, -10.882], [-3.262, 1.773, -10.877], [-6.297, -3.744, -10.921], [-7.966, -6.453, -10.814], [-4.74, -0.949, -10.848], [-7.972, -2.835, -8.831], [-6.322, -3.732, -9.011], [-1.584, -0.924, -8.951], [-6.384, 1.904, -8.955], [-6.362, -0.003, -8.96], [-3.236, 1.788, -8.974], [-4.722, -0.977, -8.939], [-4.786, 2.773, -8.168], [-3.17, -0.037, -8.156], [-4.782, -2.776, -8.158], [-9.587, -0.033, -8.178], [-8.028, -0.966, -8.976], [-6.372, 0.029, -5.173], [-4.812, 2.773, -5.688], [-4.722, -2.762, -5.698], [-3.188, -0.045, -5.685], [-8.002, -2.784, -5.18], [0.01, 0.001, -5.709], [-7.987, 0.928, -4.879], [-3.19, -1.847, -4.854], [-6.371, -1.849, -4.906], [-4.762, 0.922, -4.882], [-3.204, 3.694, -4.883], [-1.581, 0.896, -4.88], [-7.971, 0.92, -2.917], [-3.188, -1.841, -2.917], [-6.377, -1.841, -2.917], [-4.783, 0.92, -2.917], [-3.188, 3.682, -2.917], [-1.594, 0.92, -2.917], [-6.377, 0.0, -2.277], [-4.783, 2.761, -2.277], [-4.783, -2.761, -2.277], [-3.188, 0.0, -2.277], [-7.971, -2.761, -2.277], [0.0, 0.0, -2.277], [-6.377, 0.0, -0.32], [-4.783, 2.761, -0.32], [-4.783, -2.761, -0.32], [-3.188, 0.0, -0.32], [-7.971, -2.761, -0.32], [0.0, 0.0, -0.32], [-7.971, 0.92, 0.32], [-3.188, -1.841, 0.32], [-6.377, -1.841, 0.32], [-4.783, 0.92, 0.32], [-3.188, 3.682, 0.32], [-1.594, 0.92, 0.32], [-7.971, 0.92, 2.277], [-3.188, -1.841, 2.277], [-6.377, -1.841, 2.277], [-4.783, 0.92, 2.277], [-3.188, 3.682, 2.277], [-1.594, 0.92, 2.277], [-6.377, 0.0, 2.917], [-4.783, 2.761, 2.917], [-4.783, -2.761, 2.917], [-3.188, 0.0, 2.917], [-7.971, -2.761, 2.917], [0.0, 0.0, 2.917], [-6.371, -0.004, 4.872], [-4.779, 2.756, 4.871], [-4.777, -2.765, 4.871], [-3.184, -0.007, 4.872], [-7.962, -2.763, 4.873], [0.008, -0.002, 4.871], [-7.961, 0.919, 5.508], [-3.185, -1.848, 5.507], [-6.365, -1.842, 5.511], [-4.777, 0.914, 5.505], [-3.184, 3.678, 5.494], [-1.588, 0.915, 5.494], [-1.577, 0.912, 7.445], [-3.182, -1.858, 7.465], [-3.177, 3.678, 7.445], [-4.772, 0.908, 7.461], [-7.947, 0.921, 7.467], [-6.35, -1.84, 7.472], [-7.954, -2.765, 8.053], [-3.171, -0.013, 8.074], [-9.542, -0.004, 8.069], [-4.768, 2.75, 8.082], [-6.362, -0.002, 8.124], [-4.768, -2.771, 8.137], [-7.953, -2.765, 9.989], [-3.155, -0.02, 10.022], [-6.347, -5.524, 10.016], [-4.758, 2.737, 10.033], [-6.353, -0.002, 10.099], [-4.771, -2.779, 10.121], [-3.166, 3.677, 10.622], [-1.555, 0.922, 10.614], [-4.738, 0.9, 10.695], [-6.372, -1.851, 10.705], [-3.147, -1.854, 10.701], [-7.962, 0.896, 10.769], [-3.112, 3.685, 12.513], [-1.645, 1.01, 12.521], [-4.376, 0.942, 12.569], [-6.769, -1.905, 12.574], [-3.034, -1.838, 12.59], [-8.08, 0.691, 12.687], [-4.634, 2.773, 13.079], [-0.216, -0.067, 13.152], [-5.92, -0.188, 14.399], [-4.893, -2.624, 14.194], [-4.743, 2.407, 14.915], [-0.629, -0.184, 14.973], [-2.29, 1.648, 15.906], [-3.159, -1.087, 15.864], [-7.821, -1.147, 16.064], [-7.063, 1.58, 16.185], [-4.608, 0.887, 17.25], [-5.438, -1.834, 17.181], [-3.836, 3.648, 17.21], [-6.28, -4.59, 17.291], [-7.023, 0.138, 18.518], [-7.828, -2.578, 18.379], [-3.031, -2.576, 18.419], [-2.287, 0.141, 18.406], [-3.016, 4.994, 19.67], [-3.813, 2.241, 19.63], [-5.437, -3.273, 19.553], [-4.633, -0.565, 19.601], [-2.135, -1.448, 20.894], [-6.116, 1.414, 20.913], [-1.479, 1.41, 20.709], [-7.354, -1.433, 21.201]]}}, {"contact_face": "(110)", "contact_strains_percent": [-0.2, -2.2], "area_angstrom2": 44.0, "formula": "Al34Ga40N49", "electron_barrier_eV": 0.28, "hole_barrier_eV": 2.88, "interface_energy_J_per_m2": -1.5, "rough_electron_barrier_at_the_opposite_face_eV": 1.13, "depth_of_the_deepest_atom_whose_bonding_differs_from_the_bulks_angstrom": 5.5, "k_mesh": [6, 4, 1], "largest_force_eV_per_angstrom": 0.145, "relaxation_settled": true, "thickest_mixed_layer_angstrom": 2.8, "contact_atoms": 34, "contact_atoms_over_3.6_angstrom_from_the_semiconductors": 11, "structure_from_the_learned_potential": {"lattice_angstrom": [[4.783, 2.761, 0.0], [-6.377, 5.523, 0.0], [2.358, -3.087, 36.035]], "species": ["Al", "Al", "Al", "Al", "Al", "N", "Al", "N", "Al", "Al", "N", "Al", "N", "N", "N", "N", "Al", "Al", "Al", "Ga", "N", "N", "Ga", "Ga", "N", "N", "N", "Ga", "Ga", "Ga", "Ga", "Ga", "Ga", "Ga", "N", "N", "N", "N", "N", "Ga", "Ga", "Ga", "Ga", "Ga", "N", "N", "N", "N", "N", "Ga", "Ga", "Ga", "Ga", "Ga", "N", "N", "N", "N", "N", "Ga", "Ga", "Ga", "Ga", "Ga", "N", "N", "N", "N", "N", "Ga", "Ga", "Ga", "Ga", "Ga", "N", "N", "N", "N", "N", "Ga", "Ga", "Ga", "Ga", "Ga", "N", "N", "N", "N", "N", "Ga", "Ga", "Ga", "Ga", "Ga", "N", "N", "N", "N", "N", "Al", "Al", "Al", "Al", "Al", "N", "N", "Al", "Al", "Al", "Al", "Al", "Al", "Al", "Al", "Al", "Al", "Al", "Al", "Al", "Al", "Al", "Al", "Al"], "cartesian_positions_angstrom": [[1.599, 3.508, -15.201], [-2.918, 5.782, -15.125], [-0.825, 1.841, -14.403], [-0.929, 7.472, -14.243], [-0.562, 4.62, -14.038], [-6.215, 6.22, -13.253], [-4.538, 7.17, -13.281], [0.023, 6.186, -13.188], [-2.964, 4.021, -13.154], [0.124, 0.691, -11.364], [1.855, 1.69, -11.373], [0.056, 6.2, -11.286], [-3.0, 4.367, -11.254], [3.436, 4.36, -10.659], [0.125, 4.438, -10.679], [-1.37, 7.208, -10.608], [-3.072, 6.211, -10.641], [1.761, 3.422, -10.599], [-1.506, 3.474, -10.497], [-1.446, 7.093, -8.566], [-3.208, 6.174, -8.789], [1.702, 3.347, -8.708], [3.4, 4.268, -8.548], [0.128, 4.412, -8.587], [-1.578, 3.445, -8.507], [0.037, 6.074, -7.664], [-6.325, 6.046, -7.644], [-3.076, 4.509, -7.779], [-4.583, 7.17, -7.798], [-3.17, 5.518, -5.561], [-1.575, 2.785, -5.215], [-0.032, 5.619, -5.661], [0.015, 0.072, -5.624], [1.669, 2.658, -5.588], [-4.781, 6.385, -4.807], [-3.202, 3.634, -4.851], [-1.593, 6.507, -4.929], [3.197, 3.692, -4.91], [0.041, 3.726, -5.018], [-4.783, 6.443, -2.917], [-3.188, 3.682, -2.917], [-1.594, 6.443, -2.917], [3.188, 3.682, -2.917], [0.0, 3.682, -2.917], [-3.188, 5.522, -2.277], [-1.594, 2.761, -2.277], [0.0, 5.522, -2.277], [0.0, 0.0, -2.277], [1.594, 2.761, -2.277], [-3.188, 5.522, -0.32], [-1.594, 2.761, -0.32], [0.0, 5.522, -0.32], [0.0, 0.0, -0.32], [1.594, 2.761, -0.32], [-4.783, 6.443, 0.32], [-3.188, 3.682, 0.32], [-1.594, 6.443, 0.32], [3.188, 3.682, 0.32], [0.0, 3.682, 0.32], [-4.783, 6.443, 2.277], [-3.188, 3.682, 2.277], [-1.594, 6.443, 2.277], [3.188, 3.682, 2.277], [0.0, 3.682, 2.277], [-3.188, 5.522, 2.917], [-1.594, 2.761, 2.917], [0.0, 5.522, 2.917], [0.0, 0.0, 2.917], [1.594, 2.761, 2.917], [-3.187, 5.525, 4.864], [-1.594, 2.765, 4.864], [0.001, 5.525, 4.864], [0.001, 0.002, 4.866], [1.595, 2.764, 4.863], [-4.781, 6.446, 5.511], [-3.189, 3.684, 5.514], [-1.594, 6.443, 5.514], [3.188, 3.685, 5.511], [0.0, 3.684, 5.512], [-3.188, 3.687, 7.454], [-4.778, 6.449, 7.45], [-1.595, 6.441, 7.454], [0.001, 3.684, 7.451], [3.184, 3.689, 7.45], [-1.594, 2.768, 8.11], [0.002, 5.523, 8.117], [-6.377, 5.526, 8.09], [-3.19, 5.524, 8.117], [1.593, 2.766, 8.113], [-1.592, 2.775, 10.04], [0.011, 5.519, 10.046], [-1.601, 8.3, 10.008], [-3.195, 5.519, 10.053], [1.594, 2.77, 10.047], [3.193, 3.686, 10.692], [-0.009, 3.684, 10.742], [-3.177, 3.685, 10.73], [-1.6, 6.451, 10.683], [-4.789, 6.45, 10.704], [3.283, 3.787, 12.578], [-3.224, 3.614, 12.609], [0.075, 3.58, 12.639], [-1.528, 6.585, 12.525], [-4.952, 6.435, 12.584], [1.622, 4.566, 13.162], [-4.734, 4.616, 13.146], [3.214, 1.749, 14.432], [1.834, 4.161, 15.032], [-4.744, 4.702, 15.053], [-0.462, 2.577, 15.28], [-1.722, 4.908, 14.503], [-4.655, 7.073, 16.581], [-0.24, 5.052, 16.671], [-2.243, 8.442, 16.614], [-2.676, 3.658, 16.652], [1.967, 3.922, 18.034], [-4.893, 4.714, 18.095], [-0.492, 2.621, 18.079], [-2.445, 6.011, 18.094], [-2.719, 3.56, 19.511], [-4.659, 7.121, 19.402], [-0.201, 4.991, 19.501], [-2.25, 8.486, 19.593]]}, "structure_relaxed_in_r2scan": {"lattice_angstrom": [[4.783, 2.761, 0.0], [-6.377, 5.523, 0.0], [2.582, -3.18, 36.041]], "species": ["Al", "Al", "Al", "Al", "Al", "N", "Al", "N", "Al", "Al", "N", "Al", "N", "N", "N", "N", "Al", "Al", "Al", "Ga", "N", "N", "Ga", "Ga", "N", "N", "N", "Ga", "Ga", "Ga", "Ga", "Ga", "Ga", "Ga", "N", "N", "N", "N", "N", "Ga", "Ga", "Ga", "Ga", "Ga", "N", "N", "N", "N", "N", "Ga", "Ga", "Ga", "Ga", "Ga", "N", "N", "N", "N", "N", "Ga", "Ga", "Ga", "Ga", "Ga", "N", "N", "N", "N", "N", "Ga", "Ga", "Ga", "Ga", "Ga", "N", "N", "N", "N", "N", "Ga", "Ga", "Ga", "Ga", "Ga", "N", "N", "N", "N", "N", "Ga", "Ga", "Ga", "Ga", "Ga", "N", "N", "N", "N", "N", "Al", "Al", "Al", "Al", "Al", "N", "N", "Al", "Al", "Al", "Al", "Al", "Al", "Al", "Al", "Al", "Al", "Al", "Al", "Al", "Al", "Al", "Al", "Al"], "cartesian_positions_angstrom": [[1.553, 3.568, -15.134], [-2.944, 5.828, -15.084], [-0.85, 1.867, -14.347], [-0.93, 7.484, -14.251], [-0.595, 4.638, -13.955], [-6.236, 6.211, -13.259], [-4.567, 7.158, -13.266], [0.008, 6.218, -13.18], [-3.004, 4.076, -13.13], [0.112, 0.695, -11.356], [1.838, 1.696, -11.378], [0.038, 6.224, -11.267], [-3.009, 4.383, -11.251], [3.426, 4.374, -10.672], [0.104, 4.459, -10.692], [-1.385, 7.223, -10.59], [-3.088, 6.227, -10.629], [1.744, 3.442, -10.629], [-1.516, 3.481, -10.5], [-1.464, 7.088, -8.548], [-3.232, 6.184, -8.778], [1.682, 3.348, -8.758], [3.377, 4.26, -8.562], [0.119, 4.412, -8.596], [-1.588, 3.445, -8.517], [0.032, 6.072, -7.659], [-6.335, 6.051, -7.646], [-3.082, 4.518, -7.768], [-4.611, 7.2, -7.802], [-3.155, 5.501, -5.565], [-1.577, 2.786, -5.233], [-0.033, 5.622, -5.654], [0.023, 0.081, -5.625], [1.673, 2.658, -5.601], [-4.77, 6.38, -4.799], [-3.204, 3.622, -4.825], [-1.591, 6.508, -4.908], [3.208, 3.697, -4.886], [0.036, 3.726, -4.978], [-4.783, 6.443, -2.917], [-3.188, 3.682, -2.917], [-1.594, 6.443, -2.917], [3.188, 3.682, -2.917], [0.0, 3.682, -2.917], [-3.188, 5.522, -2.277], [-1.594, 2.761, -2.277], [0.0, 5.522, -2.277], [0.0, 0.0, -2.277], [1.594, 2.761, -2.277], [-3.188, 5.522, -0.32], [-1.594, 2.761, -0.32], [0.0, 5.522, -0.32], [0.0, 0.0, -0.32], [1.594, 2.761, -0.32], [-4.783, 6.443, 0.32], [-3.188, 3.682, 0.32], [-1.594, 6.443, 0.32], [3.188, 3.682, 0.32], [0.0, 3.682, 0.32], [-4.783, 6.443, 2.277], [-3.188, 3.682, 2.277], [-1.594, 6.443, 2.277], [3.188, 3.682, 2.277], [0.0, 3.682, 2.277], [-3.188, 5.522, 2.917], [-1.594, 2.761, 2.917], [0.0, 5.522, 2.917], [0.0, 0.0, 2.917], [1.594, 2.761, 2.917], [-3.195, 5.523, 4.866], [-1.603, 2.764, 4.866], [-0.007, 5.525, 4.865], [-0.008, 0.001, 4.868], [1.587, 2.764, 4.864], [-4.789, 6.446, 5.505], [-3.198, 3.683, 5.514], [-1.601, 6.442, 5.51], [3.178, 3.686, 5.508], [-0.008, 3.685, 5.508], [-3.205, 3.686, 7.463], [-4.794, 6.449, 7.451], [-1.608, 6.439, 7.46], [-0.014, 3.688, 7.455], [3.167, 3.691, 7.456], [-1.606, 2.772, 8.102], [-0.013, 5.523, 8.119], [-6.394, 5.526, 8.07], [-3.207, 5.526, 8.105], [1.573, 2.766, 8.1], [-1.61, 2.778, 10.051], [-0.015, 5.518, 10.073], [-1.627, 8.301, 10.002], [-3.224, 5.523, 10.058], [1.563, 2.768, 10.053], [3.16, 3.69, 10.656], [-0.027, 3.684, 10.764], [-3.196, 3.69, 10.717], [-1.627, 6.457, 10.672], [-4.818, 6.444, 10.687], [3.274, 3.732, 12.551], [-3.232, 3.626, 12.603], [0.107, 3.571, 12.684], [-1.621, 6.664, 12.526], [-5.045, 6.39, 12.582], [1.659, 4.587, 13.14], [-4.765, 4.576, 13.127], [3.097, 1.722, 14.388], [1.88, 4.185, 15.01], [-4.728, 4.655, 15.038], [-0.385, 2.606, 15.297], [-1.767, 4.921, 14.483], [-4.598, 7.059, 16.645], [-0.2, 5.054, 16.663], [-2.185, 8.424, 16.54], [-2.6, 3.634, 16.67], [2.09, 3.914, 18.05], [-4.765, 4.694, 18.118], [-0.35, 2.578, 18.084], [-2.341, 6.023, 18.096], [-2.552, 3.541, 19.528], [-4.501, 7.073, 19.456], [-0.037, 4.958, 19.523], [-2.116, 8.474, 19.572]]}}], "notes_on_the_results": {"notes": ["in cells 1, 2 and 3 the two interfaces together hold much more N than the semiconductor's formula gives, as the search could add and remove atoms; a real contact with less N to draw on could have another barrier", "at electron barriers under 0.29 eV the Fermi level is inside r²SCAN's own conduction band, whose electrons may hold the barrier up", "in 2 of its 3 cells the two crystals have mixed, so the interface isn't abrupt: the barrier there is that of the mixed layer found, and not of the contact's own crystal and face, and the interface energy includes the heat of that reaction, as far as this thin cell and short search let it go", "the search could add or remove atoms at the chemical potentials given, as if from a reservoir, and the interface energy includes what that gained; had the two crystals been their only source, with pure elements left over, the same cells would give −0.56 J/m², or less if those elements reacted in turn"]}, "run_times": ["structure search with the learned potential PET-MAD, 8 runs (74 to 178 atoms): 355 to 827 s each on 16 vCPUs (AMD EPYC, Intel Xeon).", "r²SCAN relaxation in our DFT code, 3 runs (74 to 148 atoms): 141 to 171 s each on 16 vCPUs (AMD EPYC, Intel Xeon).", "r²SCAN single point in our DFT code (74 atoms): 140 s on 16 vCPUs (AMD EPYC).", "r²SCAN single point in our DFT code, 2 runs (123 to 148 atoms): 101 to 164 s each on 16 vCPUs (AMD EPYC)."]}